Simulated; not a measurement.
{"formula": "Ir3Sn7", "space_group": "Im-3m", "property": "vacancy", "of": {"defect": "Sn vacancy", "site": ["Sn", "16f", 0.1648, 0.1648, 0.1648], "charge": 0}, "method": {"name": "r²SCAN supercell, relaxed in a fixed cell", "program": "dft", "known_error": "In 25 pure metals the vacancy's energy was 0.3 eV from the measured one on average and up to 1.1 eV off; no alloy or metallic compound was checked, and of magnetic compounds only two oxides, whose O vacancies were 0.3 and 0.9 eV too high."}, "notes": ["It is in a supercell of 60 atoms that repeats every 9.4 Å.", "An element's sites are numbered in the order in which the structure lists them.", "The values leave out spin–orbit coupling.", "The remaining notes are on the crystal's structure and ground state.", "r²SCAN puts grey tin, the reference for Sn, about 0.1 eV per atom too far below white tin, the metal (against the real difference in Mehl et al., arXiv:2010.07168). So a metal's formation energy can be about 0.1 eV too high for each Sn atom, as our fit to measured intermetallics also finds, with a wide scatter. That changes its energy above the hull only where elemental Sn is a competing phase."], "caution": "Some of these results are doubtful; see the notes after them.", "values": {"formation_energy_with_its_atom_put_in_its_element_eV": 0.6, "the_same_with_no_atom_moved_eV": 1.88, "element_as": "grey Sn (space group Fd-3m)", "change_of_net_moment_muB": 0.0}, "structure": {"cell": {"a": 9.428}, "sites": [["Ir", "12e", 0.342, 0, 0], ["Sn", "12d", 0.25, 0, 0.5], ["Sn", "16f", 0.1648, 0.1648, 0.1648]], "relaxed_in": "r²SCAN", "starting_structure": "a measured one from the Crystallography Open Database"}, "ground_state": {"method": "r²SCAN", "program": "dft", "energy_above_hull_meV_per_atom": 23, "magnetic_order": "none"}, "notes_on_the_results": {"notes": ["Of the sites that DFT relaxed, the cheapest is Sn2.", "Relaxing moves the nearest atoms: 3 Ir by 0.15 Å outwards on average; 4 Sn by 0.34 Å inwards on average.", "A learned potential (PET-OMat) gave DFT its first guesses, and found no other low minimum by pushing the atoms around this vacancy. From the undistorted crystal, DFT reached the same energy. Also relaxed: Sn1, 0.02 eV higher (its largest move is Sn's 0.16 Å).", "The crystal lies above a mixture that has elemental Sn, so Sn's chemical potential in it may be above the element's, which would raise the energy by as much.", "The remaining notes are on the crystal's structure and ground state.", "Spin–orbit coupling takes the ground state's density of states at the Fermi level from 0.09 to 0.18 per eV per atom."]}, "run_times": {"this_property": ["The learned potential PET-OMat, relaxations of a supercell with a vacancy (59 atoms, 2 defect positions): 31 s on 16 vCPUs (Intel Xeon).", "r²SCAN relaxation in a fixed cell, 4 runs (16 k-points): from 45 s (59 atoms, 5 steps) to 94 s (59 atoms, 7 steps) on 16 vCPUs (AMD EPYC), summing to 4.4 min.", "r²SCAN single point, 11 runs: from 27 s (59 atoms, 16 k-points) to 3.5 min (59 atoms, 147 k-points) on 16 vCPUs (AMD EPYC), summing to 15 min.", "r²SCAN single point (20 atoms, 48 k-points): 14 s on 4 vCPUs (AMD EPYC).", "Together these used 5.5 vCPU-hours.", "Its runs, timed or not, include those on the perfect crystal, but not any shared ones behind its element's energy."]}}